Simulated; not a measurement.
{"formula": "MgMoPt2", "space_group": "P4/mmm", "property": "relaxed structure and formation energy", "method": {"name": "r²SCAN", "program": "our DFT code", "known_error": "On alloys and other crystals with few anions or none in our tests, it missed measured formation enthalpies by 0.05 eV per atom and volumes by 1.5% on average. Its competing phases and elements may have used any of our builds. Put on one zero, their energies agreed within 0.13 meV per atom in nine of ten, but about one magnetic run in fifty ended in another state."}, "notes": ["A learned potential took the relaxation's first steps, and DFT finished it. No distortion of lower symmetry was looked for, except any that an order of spins or orbitals brings, so the crystal may be unstable against one.", "The values with spin–orbit coupling rest on a further run, with no atom moved. All the others leave it out. In our tests on six compounds, our DFT code and VASP differed by 0.01 eV per atom on average in the coupling's effect on the formation energy.", "The hull is built from a list of measured and predicted phases of these elements, in the same method. Most of those were relaxed by a learned potential and then loosely by DFT, which in a few left the potential's cell as it was.", "In our tests the cohesive energies of 22 transition metals missed by 0.4 eV per atom on average, and a compound carries its elements' errors in proportion.", "The states at the Fermi level are averaged over about 0.1 eV.", "The formation energy is relative to hcp Mg, bcc Mo and fcc Pt.", "Our list of phases has no other structure of this formula, so none was compared."], "structure": {"cell": {"a": 2.796, "c": 7.843}, "sites": [["Mg", "1a", 0, 0, 0], ["Mo", "1b", 0, 0, 0.5], ["Pt", "2h", 0.5, 0.5, 0.2542]], "relaxed_in": "r²SCAN", "before_relaxation": {"source": "a calculated one from the Alexandria database", "space_group": "P4/mmm", "cell": {"a": 2.822, "c": 7.857}, "sites": [["Mg", "1a", 0, 0, 0], ["Mo", "1b", 0, 0, 0.5], ["Pt", "2h", 0.5, 0.5, 0.2529]]}}, "values": {"formation_energy_eV_per_atom": -0.565, "energy_above_hull_meV_per_atom": 65, "cohesive_energy_eV_per_atom": 5.24, "band_gap_eV": 0.0, "states_at_fermi_level_per_eV_per_atom": 0.51, "unenhanced_sommerfeld_coefficient_mJ_per_K2_per_mol_of_atoms": 1.21, "density_g_per_cm3": 13.82, "volume_Å3_per_atom": 15.33, "magnetic_order": "none", "formation_energy_with_spin_orbit_eV_per_atom": -0.55, "band_gap_with_spin_orbit_eV": 0.0, "states_at_fermi_level_with_spin_orbit_per_eV_per_atom": 0.49, "dimensions_of_bonding": 3, "is_polar": false, "nearest_neighbours_Å": {"Mo–Pt": 2.76, "Mg–Mg": 2.8}, "neighbours": {"Mg": "4 Mg at 2.80 Å and 8 Pt at 2.81 Å [cuboctahedron]", "Mo": "8 Pt at 2.76 Å and 4 Mo at 2.80 Å [cuboctahedron]", "Pt": "4 Mo at 2.76 Å, 4 Pt at 2.80 Å and 4 Mg at 2.81 Å [cuboctahedron]"}, "shortest_distances_of_other_pairs_Å": {"Mg–Mo": 3.92}, "lowest_mixture_of_other_formulas": [{"formula": "MgPt", "space_group": "P4/mmm", "share_of_atoms": 0.5, "formation_energy_eV_per_atom": -0.912, "structure_is_by_analogy": true}, {"formula": "MoPt", "space_group": "Pmma", "share_of_atoms": 0.5, "formation_energy_eV_per_atom": -0.348, "structure_is_from": "the Materials Project"}], "energy_above_that_mixture_meV_per_atom": 65}, "notes_on_the_results": {"notes": ["No lower state came from starting with parallel or opposed spins. The first, coarse run had moments, which died in the relaxation."]}, "run_times": {"relaxation_and_ground_state": ["The learned potential PET-MAD, first guess at the structure, which DFT may not use (4 atoms): 11 s on 4 vCPUs (AMD EPYC).", "Our DFT code, r²SCAN single point, 12 runs: from 3 s (4 atoms, 588 k-points, light settings) to 22 s (8 atoms, 294 k-points, spin-polarised, light settings) on 4 vCPUs, summing to 1.8 min.", "Our DFT code, r²SCAN relaxation, 2 runs (4 atoms, 588 k-points, spin-polarised, 6 steps): 10 to 17 s each on 4 vCPUs (AMD EPYC).", "Our DFT code, r²SCAN relaxation (4 atoms, 3,468 k-points, 5 steps): 11 s on 16 vCPUs (AMD EPYC).", "Our DFT code, r²SCAN single point with band energies (4 atoms, 726 k-points, bands at 328 k-points): 6 s on 4 vCPUs (AMD EPYC).", "Our DFT code, r²SCAN single point with density of states (4 atoms, 2,250 k-points): 9 s on 4 vCPUs (AMD EPYC).", "Our DFT code, r²SCAN+SOC single point with density of states (4 atoms, 2,250 k-points): 18 s on 16 vCPUs (Intel Xeon).", "Together these used 19 vCPU-minutes."]}}